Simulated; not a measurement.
{"formula": "K4AmNb5O15", "space_group": "C2/m", "property": "electric field gradients and quadrupole couplings", "method": {"name": "r²SCAN", "program": "dft", "known_error": "In our tests on 74 crystals, none a known magnet or with a U, 83 quadrupole couplings lay typically 10% from the measured ones, but small ones can be far off, and in four salts with nearly degenerate d orbitals Fe's Mössbauer splittings were mostly 1.6 to 3 times too large."}, "notes": ["The gradients are for atoms at rest. Vzz is the tensor's principal value of largest size. A coupling is the size of eQVzz/h, for the isotope's tabulated quadrupole moment Q (Stone, IAEA, INDC(NDS)-0833, 2021). A site's number counts its element's sites in the structure's order.", "Spin–orbit coupling is left out, which can move the gradients at and beside Am. In our tests it moved some heavy elements' by next to nothing, and Bi's in Bi₂Se₃ by over half.", "The gradients are those of the magnetic state, whose order, uneven filling of the orbitals or slight distortion can give a site a gradient or an asymmetry that the structure's symmetry forbids. Where it makes a site's atoms differ, the largest is given. An NQR line leaves out the hyperfine field of that order, which would split it.", "The remaining notes are on the crystal's structure and ground state.", "Nearly all the compounds of Am from which the hull is built are copies of like elements' compounds, so a missing competing phase is likelier than usual.", "A partly filled 5f shell has several states in r²SCAN, and a calculation can end in one that is up to 0.1 eV per atom above the lowest, with another gap and another ranking of the magnetic orders. In our tests against measurement, r²SCAN bound trivalent americium too weakly, by about 0.8 eV for each Am atom, and tetravalent by 0.4. So it can make americium divalent where it really isn't.", "The ground state's moments on americium are the spins alone, without the orbital moments that spin–orbit coupling brings. In trivalent americium, the usual kind, the orbital moment cancels the spin, so americium may really have no moment.", "r²SCAN puts the filled 5f levels of americium too high and the empty ones too low, which can close a gap, and then makes its magnetic order unreliable.", "Without a U, r²SCAN can turn an insulating oxide or halide with moments into a metal.", "r²SCAN can give a metal moments that are too large, or that the real one lacks, and can choose the wrong order."], "caution": "Some of these results are doubtful; see the notes after them.", "values": {"sites": {"K1": {"Vzz_1e21_V_per_m2": 0.33, "asymmetry": 0.35, "isotope": "39K", "quadrupole_coupling_size_MHz": 0.488, "highest_NQR_line_MHz": 0.249}, "K2": {"Vzz_1e21_V_per_m2": 0.28, "asymmetry": 0.32, "isotope": "39K", "quadrupole_coupling_size_MHz": 0.406, "highest_NQR_line_MHz": 0.206}, "Am": {"Vzz_1e21_V_per_m2": null}, "Nb1": {"Vzz_1e21_V_per_m2": -3.3, "asymmetry": 0.22, "Vzz_axis": "at 46° to its shortest bond (to O)", "isotope": "93Nb", "quadrupole_coupling_size_MHz": 25.5, "highest_NQR_line_MHz": 4.24}, "Nb2": {"Vzz_1e21_V_per_m2": -1.52, "asymmetry": 0.14, "Vzz_axis": "at 53° to its shortest bond (to O)", "isotope": "93Nb", "quadrupole_coupling_size_MHz": 11.7, "highest_NQR_line_MHz": 1.95}, "Nb3": {"Vzz_1e21_V_per_m2": 1.84, "asymmetry": 0.57, "Vzz_axis": "at 89° to its shortest bond (to O)", "isotope": "93Nb", "quadrupole_coupling_size_MHz": 14.3, "highest_NQR_line_MHz": 2.31}, "O1": {"Vzz_1e21_V_per_m2": -2.35, "asymmetry": 0.1, "isotope": "17O", "quadrupole_coupling_size_MHz": 1.45, "highest_NQR_line_MHz": 0.436}, "O2": {"Vzz_1e21_V_per_m2": 1.29, "asymmetry": 0.31, "isotope": "17O", "quadrupole_coupling_size_MHz": 0.797, "highest_NQR_line_MHz": 0.235}, "O3": {"Vzz_1e21_V_per_m2": -1.43, "asymmetry": 0.59, "isotope": "17O", "quadrupole_coupling_size_MHz": 0.884, "highest_NQR_line_MHz": 0.25}, "O4": {"Vzz_1e21_V_per_m2": 1.15, "asymmetry": 0.12, "isotope": "17O", "quadrupole_coupling_size_MHz": 0.712, "highest_NQR_line_MHz": 0.213}, "O5": {"Vzz_1e21_V_per_m2": -1.53, "asymmetry": 0.53, "isotope": "17O", "quadrupole_coupling_size_MHz": 0.948, "highest_NQR_line_MHz": 0.271}, "O6": {"Vzz_1e21_V_per_m2": -1.62, "asymmetry": 0.47, "isotope": "17O", "quadrupole_coupling_size_MHz": 1.0, "highest_NQR_line_MHz": 0.289}}}, "structure": {"cell": {"a": 16.983, "b": 5.664, "c": 6.935, "beta": 105.76}, "sites": [["K", "4i", 0.2008, 0, 0.7998], ["K", "4i", 0.3998, 0, 0.5967], ["Am", "2a", 0, 0, 0], ["Nb", "2c", 0, 0, 0.5], ["Nb", "4i", 0.2009, 0, 0.3028], ["Nb", "4i", 0.3988, 0, 0.0989], ["O", "2b", 0, 0.5, 0], ["O", "4f", 0.25, 0.25, 0.5], ["O", "4i", 0.0984, 0, 0.3949], ["O", "4i", 0.2994, 0, 0.197], ["O", "8j", 0.0486, 0.2455, 0.7062], ["O", "8j", 0.1459, 0.2452, 0.099]], "relaxed_in": "r²SCAN", "starting_structure": "a guess, made by putting other elements into another crystal's structure, with its cell estimated from like compounds, by learned potentials and a fit to DFT's volumes"}, "ground_state": {"method": "r²SCAN", "program": "dft", "energy_above_hull_meV_per_atom": 0, "magnetic_order": "ferromagnetic", "kind_of_order_is_decided_in_this_method": false}, "notes_on_the_results": {"notes": ["In 10²¹ V/m², Vzz comes out as +4.78 (asymmetry 0.78) at Am. That isn't given as a value, since the f shell may be partly filled, and this calculation can't be relied on for which of its orbitals are filled.", "At Nb2, a coarser mesh of k-points changes the gradient by 11%.", "At Nb3, a coarser mesh of k-points changes the gradient by 7%.", "By Löwdin's projections, Nb1's d orbitals hold 3.16 electrons, and dxy + dx²−y² − (dxz + dyz)/2 − dz² is −0.03, with z along the axis of Vzz; Nb2's d orbitals hold 3.15 electrons, and dxy + dx²−y² − (dxz + dyz)/2 − dz² is −0.01, with z along the axis of Vzz; Nb3's d orbitals hold 3.16 electrons, and dxy + dx²−y² − (dxz + dyz)/2 − dz² is +0.01, with z along the axis of Vzz. These counts move charge from anions to cations, so they compare only between sites with like neighbours, and to about 0.03 electron. A positive imbalance makes Vzz more positive, but uneven p orbitals, which aren't counted, often outweigh it.", "At K1, K2, O1, O2, O3, O4, O5 and O6, a coarser mesh of k-points may change the gradient by up to a quarter, or by 0.04 × 10²¹ V/m² where it is small.", "The remaining notes are on the crystal's structure and ground state.", "The magnetic order is undecided, since the lowest states are too close to rank with confidence.", "Spin–orbit coupling takes the ground state's density of states at the Fermi level from 0.18 to 0.26 per eV per atom."]}, "run_times": {"this_property": ["r²SCAN single point with electric field gradients, 2 runs (25 atoms, spin-polarised): 82 s (200 k-points) and 2.0 min (360 k-points) on 16 vCPUs (Intel Xeon).", "r²SCAN single point (25 atoms, 324 k-points, spin-polarised): 4.0 min on 16 vCPUs (Intel Xeon).", "Together these used 2.0 vCPU-hours."]}}